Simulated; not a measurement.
{"formula": "NbV3O8", "space_group": "Cm", "property": "vacancy", "of": {"defect": "O vacancy", "charge": 0}, "method": {"name": "r²SCAN+U (U = 1 eV on V) supercell, relaxed in a fixed cell", "program": "dft", "known_error": ""}, "notes": ["Only the neutral defect was calculated, though in a crystal with a gap a charged one may cost less.", "An element's sites are numbered in the order in which the structure lists them.", "The remaining notes are on the crystal's structure and ground state.", "In our tests on oxides, the gap in r²SCAN with a U missed measured ones by 0.5 eV on average, and was about as often too wide as too narrow.", "r²SCAN+U can choose the wrong magnetic order, or give one to a crystal that really has none."], "caution": "Some of these results are doubtful; see the notes after them.", "values": {"formation_energy_with_its_atom_put_in_its_element_eV": null, "element_as": null, "change_of_net_moment_muB": null}, "structure": {"cell": {"a": 12.191, "b": 3.794, "c": 6.59, "beta": 106.45}, "sites": [["Nb", "2a", 0, 0, 0], ["V", "2a", 0.0998, 0, 0.5808], ["V", "2a", 0.2956, 0, 0.9725], ["V", "2a", 0.3963, 0, 0.5445], ["O", "2a", 0.0635, 0, 0.2816], ["O", "2a", 0.1352, 0, 0.9068], ["O", "2a", 0.2497, 0, 0.6453], ["O", "2a", 0.3332, 0, 0.2889], ["O", "2a", 0.4617, 0, 0.9357], ["O", "2a", 0.5569, 0, 0.5713], ["O", "2a", 0.8342, 0, 0.9837], ["O", "2a", 0.9371, 0, 0.6283]], "relaxed_in": "r²SCAN+U (U = 1 eV on V)", "starting_structure": "a calculated one from the Materials Project"}, "ground_state": {"method": "r²SCAN+U", "program": "dft", "energy_above_hull_meV_per_atom": 30, "magnetic_order": "antiferromagnetic"}, "notes_on_the_results": {"notes": ["Those differ slightly, which adds to the error of any difference between the runs, and can by itself fail a check.", "Its energy isn't settled. It changes how the orbitals are filled over 5.0 Å away, so the supercell has left the crystal's state. In a supercell of 96 atoms that repeats every 10.1 Å, the calculation gave 3.68 eV for the vacancy on O6, against O₂'s fitted energy. A lone vacancy's energy in this crystal may be very different, so nothing here counts as a value. A learned potential (PET-OMat) gave DFT its first guess."]}, "run_times": {"this_property": ["The learned potential PET-OMat, relaxations of a supercell with a vacancy (95 atoms, 8 defect positions): 4.0 min on 16 vCPUs (AMD EPYC).", "r²SCAN+U relaxation in a fixed cell, 21 runs (8 k-points, spin-polarised): from 4.8 min (95 atoms, 10 steps) to 23 min (95 atoms, 37 steps) on 16 vCPUs, summing to 4.0 h.", "r²SCAN+U single point, 5 runs (spin-polarised): from 16 s (24 atoms, 32 k-points) to 9.7 min (96 atoms, 3×3×3 k-mesh) on 16 vCPUs (Intel Xeon), summing to 19 min.", "r²SCAN+U relaxation in a fixed cell (95 atoms, 8 k-points, spin-polarised, 9 steps): 61 min on 16 vCPUs (Intel Xeon).", "Together these used 87 vCPU-hours.", "Its runs, timed or not, include those on the perfect crystal, but not any shared ones behind its element's energy."]}}